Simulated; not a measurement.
{"formula": "MgCu4", "space_group": "I4/m", "property": "plasma frequency and Fermi velocity", "method": {"name": "r²SCAN", "program": "The DFT code and BoltzTraP2 26.3.1", "known_error": "In our tests on 28 metals, its plasma frequencies missed the measured ones by 13% in the median and were mostly too high, most of all in the magnets Fe and FeSn, at 1.7 and 2.6 times the measured."}, "notes": ["BoltzTraP2 interpolated the bands from 414 irreducible k-points. The sums over the Fermi surface are at 300 K, without spin–orbit coupling. The plasma frequency is Drude's, unscreened. All electrons are taken to have one mean free path λ, which isn't calculated. Correlations that make electrons heavier are left out."], "structure": {"cell": {"a": 5.821, "c": 3.724}, "sites": [["Mg", "2a", 0, 0, 0], ["Cu", "8h", 0.1938, 0.4072, 0]], "relaxed_in": "r²SCAN", "starting_structure": "a calculated one from the Alexandria database"}, "values": {"plasma_frequency_eV": 8.32, "rms_fermi_velocity_1e5_m_per_s": 10.8, "resistivity_times_mean_free_path_1e-16_ohm_m2": 7.74, "lowest_plasma_frequency_eV": 8.3, "highest_plasma_frequency_eV": 8.33, "resistivity_times_mean_free_path_along_best_axis_1e-16_ohm_m2": 7.68, "resistivity_times_mean_free_path_along_worst_axis_1e-16_ohm_m2": 7.85}, "ground_state": {"method": "r²SCAN", "program": "dft", "energy_above_hull_meV_per_atom": 53, "magnetic_order": "none"}, "notes_on_the_results": {"notes": ["The plasma frequency is 8.33 eV in the ab plane and 8.30 along c, with a root mean square of 8.32. On their own k-mesh, these sums have 0.29 states per eV and atom at the Fermi level.", "The resistivity times λ is 7.68 × 10⁻¹⁶ Ω m² in the ab plane and 7.85 along c, with a harmonic mean of 7.74."]}, "run_times": {"this_property": ["r²SCAN single point with band energies, 3 runs (5 atoms, 768 k-points): from 14 s (bands at 168 k-points) to 21 s (bands at 320 k-points) on 4 vCPUs (AMD EPYC), summing to 49 s.", "BoltzTraP2, band interpolation and Boltzmann transport, 2 runs (5 atoms, 4 bands): 15 s (414 irreducible k-points) and 19 s (168 irreducible k-points) on 4 vCPUs (AMD EPYC).", "Together these used 5.5 vCPU-minutes."]}}